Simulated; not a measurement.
{"step": "MoI2* → MoI* + I*", "covered_by": "O*, 7 in the cell, or 6.2 a nm²", "face": "Mo(110)", "about": "Part of a network of reactions for the thermal atomic layer deposition of Mo on itself. The slab was cut from the crystal at rev-vdW-DF2's lattice (a = 3.149 Å), and is 6.7 Å thick, with its lowest 50% of atoms held. In rev-vdW-DF2's tests of this slab with Cl, CO and an adatom, a finer k-mesh than the energies' moved an energy of adsorption by up to 0.03 eV (1.5%), a wider cell (where the site was the same) by 0.02 eV (0.8%), and more held layers by 0.02 eV (0.9%), where the percentages are of those energies' mean size. ", "method": "Plane-wave PAW DFT in our DFT code. rev-vdW-DF2 made the structures and vibrations, from starts that learned potentials proposed, and r²SCAN+rVV10, optB88-vdW and RPBE are single points on those structures. optB88-vdW is close kin to rev-vdW-DF2, so their agreement shows little. RPBE has no dispersion, so it binds large fragments too weakly, to the slab and to each other. A star marks what is adsorbed. Energies are electronic, with no zero-point energy unless they say so. PET-MAD ran with D3 dispersion. The slab is Mo64, with its lowest 32 atoms held, in a cell of 1.12 nm² by 22.5 Å, with a dipole correction. Its k-mesh is 2×2 shifted for structures and 3×3 for energies, which are extrapolated from a Gaussian smearing of 0.2 eV. Each energy had a search for lower electronic states. rev-vdW-DF2's also tested for a magnet, and the other methods have spin only where it found one. In a bond or a structure the slab's atoms are marked (s) and the layer's (l), and z is from the slab's highest atom under the layer alone. Atoms count as bonded within 1.22 times the sum of their covalent radii plus 0.1 Å, and hollows of different stacking aren't told apart. Wavenumbers are with the slab held still, so by the reduced mass the stretch of a bond to one of its atoms is too low, by up to about half where that atom is much the lighter. The layer is held still too, so the stretch of a heavy atom's bond to one of its light atoms can be several times too low. The layer's copies are spectators, and whatever the equation names is added to them. Every structure has that same count, which stay whole on the slab but are arranged anew, and its energy is taken against the layer alone, as its own search arranged it, which needn't be the lowest way. What is added can squeeze the spectators into the rest of a small cell, which can cost more than on a wide face at this coverage. Only a metal atom that is added, bare or in a complex, may bond to spectators, and not if one of its ligands is their like. Any other bond to one counts as another species, and so as another step. Whether such a layer would form, or last at a process's temperature, isn't tested here. Each reactant and product is at its lowest found, in a cell of its own with the whole layer.", "the_layer_alone_in_rev-vdW-DF2": {"copies_by_their_bonds": {"O to 3 Mo": 7}}, "search": "The learned potential PET-MAD began 18 scans and 40 guesses with the bonds half made, tried tops in 64 further arrangements of the spectators, and refined the lowest. DFT tried 3 of its lowest paths, and a lower one may exist. Moves between sites, of the spectators too, are taken to be faster than the step.", "known_errors": ["Against 15 barriers of small molecules on Ru, Rh, Ir and NiAl, derived from measurements (three are those of functionals that match molecular beams, one of them RPBE), the mean absolute error was 0.41 eV (46% of the mean size) in rev-vdW-DF2, 0.50 (55%) in r²SCAN+rVV10, 0.35 (39%) in optB88-vdW and 0.16 (18%) in RPBE. On average rev-vdW-DF2 put the 7 from the gas 0.56 eV (77%) too low, the 5 splittings on the surface 0.29 eV (31%) too low and the 3 recombinations 0.28 eV (22%) too high. In rev-vdW-DF2, 29 differences between them of over 0.2 eV (0.87 on average) were 58% off, and 86% had the right sign. So rev-vdW-DF2 missed our pass mark (0.2 eV and 25%, with differences under 50% off and 85% right in sign). RPBE met it. Trends between faces are barely tested. No measured case had a halogen, a precursor or a large ligand, or was on Mo or a silicide.", "In all 26 whole reactions that were checked against tabulated enthalpies (of metal halides, carbonyls and RuO₄), all four methods put the way from the gaseous precursor to the film too far uphill, by a mean 1.6 to 1.9 eV a molecule (47% to 57% of the mean size). Their spread doesn't show this error, and how it's shared among the steps is unknown.", "That check is of clean faces. Among spectators only two values were checked, water's binding among O on Ru and CO's barrier to burning among O on Rh (with 0.44 of a layer, against the measured 0.5), and the mean absolute error was 0.18 eV (20% of the mean size) in rev-vdW-DF2, 0.33 (37%) in r²SCAN+rVV10, 0.18 (21%) in optB88-vdW and 0.27 (30%) in RPBE. These are too few for a pass.", "A lower arrangement may exist. A fragment that is no step's reactant has seldom had such a start.", "Of 161 random states and tops on covered faces, a search twice as long from another seed found one lower by over 0.1 eV for 29 (18%), by 1.12 eV at most, and only a higher one for 25. It found one for 1 of the 2 that had none.", "In 14 random cases with no spin in the narrower cells, VASP's r²SCAN+rVV10 gave the saddles' heights over their two ends within 0.008 eV of this program's on average (1.0% of their mean size), and 0.04 eV at worst."], "outcome": "The top is a saddle that was converged on DFT's forces, with a negative curvature along its mode. DFT relaxations from its two sides gave the structures before and after it. Those could stop at 0.05 eV/Å, so either may be a shelf and no true minimum.", "top_above_the_reactants_eV": {"covered": {"rev-vdW-DF2": 0.44, "r²SCAN+rVV10": 0.51, "optB88-vdW": 0.41, "RPBE": 0.45, "range": "0.10 eV, 22% of their mean size (0.10 eV without RPBE)"}}, "top_above_the_products_eV": {"covered": {"rev-vdW-DF2": 0.07, "r²SCAN+rVV10": 0.13, "optB88-vdW": 0.08, "RPBE": 0.0, "range": "0.13 eV, of values near zero (0.06 eV without RPBE)"}}, "reaction_energy_eV": {"covered": {"rev-vdW-DF2": 0.36, "r²SCAN+rVV10": 0.38, "optB88-vdW": 0.33, "RPBE": 0.45, "range": "0.12 eV, 32% of their mean size (0.05 eV without RPBE)", "signs": "agree"}, "clean": {"rev-vdW-DF2": -0.07, "r²SCAN+rVV10": -0.08, "optB88-vdW": -0.08, "RPBE": -0.1}}, "rates": {"about": "By transition-state theory, at kT/h over the highest in free energy of the top and the two sides, with no tunnelling, diffusion or count of equivalent paths. Where two fragments meet, a constant is per site, and is to be multiplied by both coverages. The adsorbate's atoms vibrate harmonically on a rigid slab, with imaginary modes and those under 50 cm⁻¹ raised to that, which understates the entropy of what is loosely bound. They leave out the layer's own vibrations and the entropy of its arrangements.", "°C": [200, 300, 400], "forward": {"rev-vdW-DF2_zero_point_change_to_the_top_eV": -0.01, "rev-vdW-DF2_prefactor_over_the_top_at_300_°C_per_s": "4.0e+12", "log10_rate_constant_per_s": {"rev-vdW-DF2": [8.0, 8.8, 9.4], "r²SCAN+rVV10": [7.3, 8.2, 8.9], "optB88-vdW": [8.3, 9.1, 9.6], "RPBE": [7.9, 8.7, 9.3], "range": [1.0, 0.9, 0.7], "range_without_RPBE": [1.0, 0.9, 0.7]}}, "backward": {"rev-vdW-DF2_zero_point_change_to_the_top_eV": -0.01, "rev-vdW-DF2_prefactor_over_the_top_at_300_°C_per_s": "4.0e+12", "log10_rate_constant_per_s": {"rev-vdW-DF2": [11.9, 12.0, 12.1], "r²SCAN+rVV10": [11.3, 11.5, 11.7], "optB88-vdW": [11.8, 12.0, 12.1], "RPBE": [12.7, 12.7, 12.7], "range": [1.4, 1.2, 1.0], "range_without_RPBE": [0.6, 0.5, 0.4]}}}, "in_rev-vdW-DF2": {"apart": {"MoI2*": "Mo to 4 Mo; I to 3 Mo (×2)", "MoI*": "Mo to 4 Mo; I to 3 Mo", "I*": "I to 3 Mo"}, "along_the_path": {"before": {"eV_against_the_top_on_the_structures_mesh": -0.07, "parting_Mo1–I2_Å": 2.78, "bonded": "Mo to 4 Mo; I to 1 Mo; I to 3 Mo"}, "top": {"eV_against_the_top_on_the_structures_mesh": 0.0, "parting_Mo1–I2_Å": 3.29, "bonded": "Mo to 4 Mo; I to 3 Mo (×2)"}, "after": {"eV_against_the_top_on_the_structures_mesh": -0.06, "parting_Mo1–I2_Å": 3.93, "bonded": "Mo to 4 Mo; I to 3 Mo (×2)"}}, "at_the_top": {"bonds_to_the_slab_Å": {"Mo1–Mo(s)": [2.38, 2.46, 2.79, 2.85], "I2–Mo(s)": [2.76, 3.03, 3.29], "I3–Mo(s)": [2.84, 3.04, 3.04]}, "own_bonds_Å": {"Mo1–I2": 3.29, "Mo1–I3": 3.04}, "bader_charge_e": -0.57, "bader_charges_e": {"Mo1": 0.13, "I2": -0.36, "I3": -0.34}, "work_function_eV": {"the_layer_alone": 5.21, "with_it": 4.75}, "wavenumbers_cm-1": "32i 30 42 55 72 112 122 133 211", "to_the_nearest_spectators_Å": ["I3–O(l) 3.38", "Mo1–O(l) 3.41", "I2–O(l) 3.67"], "structure_Å": "Mo1 0.00 0.00 1.72; I2 2.34 -2.17 2.51; I3 -2.96 0.27 2.38; Mo(s) -1.03 -1.44 0.01; Mo(s) -1.88 1.19 -0.07; Mo(s) 1.68 -1.36 -0.05; Mo(s) 0.85 1.23 -0.13; Mo(s) 4.32 -1.36 0.00; Mo(s) 2.58 -3.91 0.04; Mo(s) -3.77 -1.41 -0.02; Mo(s) -4.63 1.23 0.03; O(l) -6.10 0.27 1.12; O(l) -1.37 -3.08 1.19; O(l) 2.33 -5.58 1.17"}}, "doubts": ["Some of these results are doubtful; see the notes after them."], "notes_on_the_results": {"doubts": ["In rev-vdW-DF2 1 of 5 starts of MoI2* on the clean face didn't stay as they were. The lowest of those became MoI* + I*, 0.02 eV above the given state, which may be short-lived.", "In rev-vdW-DF2 1 of 3 starts of MoI* on the clean face didn't stay as they were. The lowest of those became Mo* + I*, 0.14 eV below the given state, which may be short-lived."]}, "run_times": ["a search for a fragment's layers with the learned potential PET-MAD (89 atoms): 1,288 s on 16 vCPUs (AMD EPYC).", "anneals by molecular dynamics, and relaxations with a learned potential, and not DFT (71 atoms): 128 s on one shared H100.", "relaxations with a learned potential, and not DFT (71 atoms): 1 s on one shared H100.", "rev-vdW-DF2 relaxation of a slab in our DFT code, 5 runs (71 atoms): 40 to 113 s each on 16 vCPUs (AMD EPYC, Intel Xeon).", "rev-vdW-DF2 single point on a slab in our DFT code, with a search for lower electronic states, 3 runs (71 to 74 atoms): 17 to 715 s each on 16 vCPUs (AMD EPYC, Intel Xeon).", "a search for a fragment's poses with the learned potential PET-MAD (67 atoms): 333 s on 16 vCPUs (AMD EPYC).", "a search for a step's saddles with the learned potential PET-MAD, 2 runs (67 to 74 atoms): 296 to 844 s each on 16 vCPUs (AMD EPYC, Intel Xeon).", "a search for a fragment's poses among spectators with the learned potential PET-MAD (74 atoms): 195 s on 16 vCPUs (Intel Xeon).", "rev-vdW-DF2 search for a saddle and its ends in our DFT code, with the learned potential PET-MAD choosing the steps (74 atoms): 610 s on 16 vCPUs (AMD EPYC).", "r²SCAN+rVV10 single point on a slab in our DFT code, with a search for lower electronic states, 2 runs (71 to 74 atoms): 104 to 206 s each on 16 vCPUs (AMD EPYC, Intel Xeon).", "optB88-vdW single point on a slab in our DFT code, with a search for lower electronic states, 2 runs (71 to 74 atoms): 49 to 143 s each on 16 vCPUs (AMD EPYC, Intel Xeon).", "RPBE single point on a slab in our DFT code, with a search for lower electronic states, 2 runs (71 to 74 atoms): 34 to 48 s each on 16 vCPUs (AMD EPYC).", "rev-vdW-DF2 force constants of an adsorbate by finite differences in our DFT code (74 atoms): 305 s on 16 vCPUs (Intel Xeon)."]}